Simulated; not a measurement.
{"film": "amorphous Ga–Zn oxide (Ga:Zn = 5:1)", "defect": "an oxygen vacancy", "method": "Plane-wave PAW DFT in VASP 6.6.1, with the potentials In_d, Ga_d_GW, Zn, O and H, at 450 eV, in a periodic amorphous cell of about 72 metal atoms, made self-consistent at the one k-point (¼, ¼, ¼). Each run begins with a rough one in PBEsol, which in a charged cell gives a BRMIX warning, as it starts from neutral atoms. Every run is a single point at a structure that r²SCAN relaxed in our DFT code, in a cell that a learned potential had quenched. A defect's structure is a minimum from a search about one site. It needn't be the lowest there, nor its charge the stable one. The cell has one defect for about 100 O, and a uniform background cancels any charge. Its O are matched to the perfect film's by the least movement, which also names any vacant site, and a distance from the defect is from the nearest of that site and its H. The O K edge is the absorption of X-rays by one O's 1s electron, in the dipole approximation, as the mean of three polarisations. The cell is made self-consistent, without spin, with a whole 1s electron or half of one taken from that O and from the cell, in the meta-GGA r²SCAN or LAK. With that density held, the empty levels are found at four special k-points. A line's energy is its level, plus the cost in total energy of the whole hole in the same functional, plus one constant for each method, which puts crystalline ZnO's highest peak at 537.6 eV, the median of seven published spectra, which span 1.1 eV. Lines are Gaussians, 1 eV wide at half height, and there are no vibrations or excitations of a second electron. Everything is for 528 to 548 eV. The edge is where the cross-section first reaches 0.25 Mb, the mean energy is weighted by it, and a peak is a maximum that stands out by 3% of the highest. An initial-state shift is the depth of r²SCAN's 1s level with no hole, less the mean in the perfect cell. For that, the levels of the half of the atoms that lie furthest from the defect are aligned with the perfect cell's. The O is the hydroxyl's, or at a vacancy the one within 4 Å whose level the vacancy changes most, up or down. It's compared with the O at the same site of the perfect film. A film's spectrum would be the mean over all its O. The initial-state shifts aren't corrected for the charged defect's periodic images or background. In, Ga and Zn count as bonded to O within 2.65, 2.35 and 2.5 Å, and to H within 2.45, 2.2 and 2.25, and H to O within 1.3.", "film's_making": "The film is modelled by 8 cubic, periodic and stoichiometric cells of 174 atoms, with no surface and no hydrogen of their own. A learned potential cooled each from a melt, at 10 K/ps from 1,900 to 700 K, at no pressure. r²SCAN relaxed the cells to zero pressure, though a cube keeps a shear stress of about 1 GPa, and aged them: it put a vacancy (neutral, and +2) or a proton at each O, or a hydride beside each metal atom, relaxed, undid that and relaxed again, and kept any form that was over 0.04 eV lower with no O–O or metal–metal bond. A wider search can still find lower ones. A sputtered or ALD film isn't made so, and its structure may differ.", "known_errors": "At three sites in r²SCAN with a whole hole, a 3×3×3 mesh in place of the four k-points changed the cross-section by 1% on average, and moved the edge and peaks by at most 0.1 eV, though a faint peak can come or go. No larger cell was tried, and no second code has repeated a spectrum.", "lab_check": "Six measured peaks of crystalline β-Ga₂O₃, In₂O₃ and Mg(OH)₂ were compared with our nearest ones. On the scale that we had fixed beforehand, from the highest peaks of ZnO and MgO, r²SCAN's with a whole hole were 1.0 eV off on average, or 30% of the peaks' spacing, which misses our bar of 15%. That matched different peaks of MgO, so after seeing the spectra we set the scale here on ZnO alone. On it the miss is 0.5 eV (15%) with a whole hole in either functional, which is no fresh test. Half a hole does as well on the oxides, but gives no separate first peak in the hydroxide. The heights weren't checked, and we found no measured spectrum of a film like these or of a defect.", "series": "O K edges: oxygen vacancies in amorphous Ga–Zn oxide (Ga:Zn = 5:1)", "cell": {"name": "cell 1, site 136", "atoms_with_no_defect": "Ga60 Zn12 O102", "side_Å": 12.77, "film's_density_g/cm³": 5.2}, "charge": "+2", "metals_about_the_vacant_site_in_the_perfect_film": "GaZn2", "atoms_within_4_Å_of_the_defect_or_described_below,_by_their_numbers_in_this_cell,_xyz_in_Å": "the vacant site: 0.00 0.00 0.00; Ga 20: -0.90 1.12 1.78; O 155: 0.92 0.81 2.33; O 133: -0.28 2.57 0.67; O 126: -2.56 0.91 0.68; O 137: -2.31 -1.55 -0.46; Zn 60: 1.94 -1.96 -0.76; Ga 46: 1.83 -0.75 2.13; Zn 68: -2.64 0.11 -1.24; O 101: -1.51 -0.54 2.48; O 81: 0.36 -2.81 -1.25; O 124: 2.92 -0.91 0.65; Ga 8: 1.45 2.91 0.02; O 170: -1.65 0.62 -2.82; Ga 33: -2.79 -1.24 1.32; O 89: 2.68 1.85 -0.77; O 80: 0.77 -2.23 2.57; Ga 59: -1.48 -2.84 -1.40; O 121: 2.81 -0.83 -2.05; O 93: -0.13 3.03 -2.12; Ga 4: 3.76 0.35 -1.02", "about_this_form": ["A wider search in r²SCAN has since found a lower form at this site and charge."], "O": "atom 124", "is": "the most changed O within 4 Å", "neighbours_(and_how_many_O_each_metal_has)": "Ga at 1.85 Å (4 O), Ga at 1.96 Å (4 O), Zn at 2.01 Å (4 O), Ga at 2.25 Å (5 O)", "from_the_defect_Å": 3.12, "in_the_perfect_film": "Ga at 1.83 Å (4 O), Ga at 1.93 Å (4 O), Ga at 2.13 Å (5 O), Zn at 2.24 Å (4 O)", "moved_from_there_Å": 0.07, "initial-state_shift_in_r²SCAN_eV": 0.9, "of_which_the_change_from_the_perfect_film_eV": 0.42, "absorption_in_the_perfect_film": {"cross-section_in_Mb_at_every_0.5_eV_from_528_eV": {"r²SCAN, whole hole": "0.00 0.00 0.00 0.00 0.00 0.00 0.00 0.01 0.05 0.13 0.31 0.73 1.23 1.48 1.46 1.16 0.84 0.69 0.61 0.58 0.64 0.65 0.62 0.62 0.61 0.59 0.62 0.58 0.47 0.41 0.40 0.41 0.46 0.49 0.42 0.35 0.30 0.29 0.33 0.36 0.37", "r²SCAN, half a hole": "0.00 0.00 0.00 0.00 0.00 0.00 0.00 0.01 0.05 0.12 0.26 0.51 0.85 1.25 1.55 1.45 1.19 0.96 0.77 0.71 0.71 0.72 0.74 0.77 0.76 0.78 0.83 0.79 0.66 0.55 0.49 0.52 0.59 0.58 0.50 0.40 0.35 0.36 0.40 0.40 0.42", "LAK, whole hole": "0.00 0.00 0.00 0.00 0.00 0.00 0.00 0.02 0.06 0.15 0.36 0.81 1.27 1.47 1.41 1.06 0.76 0.63 0.56 0.56 0.62 0.61 0.58 0.57 0.56 0.56 0.58 0.57 0.48 0.41 0.40 0.41 0.46 0.49 0.42 0.34 0.29 0.29 0.32 0.35 0.37"}, "peaks_in_eV_(and_Mb)": {"r²SCAN, whole hole": "534.7 (1.51), 538.3 (0.65), 544.4 (0.49)", "r²SCAN, half a hole": "535.1 (1.56), 541.1 (0.83), 544.1 (0.60)", "LAK, whole hole": "534.6 (1.48), 538.2 (0.63), 544.3 (0.49)"}, "edge_eV": {"r²SCAN, whole hole": 532.88, "r²SCAN, half a hole": 532.97, "LAK, whole hole": 532.8}, "mean_energy_eV": {"r²SCAN, whole hole": 538.76, "r²SCAN, half a hole": 539.15, "LAK, whole hole": 538.71}}, "absorption_with_the_defect": {"cross-section_in_Mb_at_every_0.5_eV_from_528_eV": {"r²SCAN, whole hole": "0.00 0.00 0.00 0.00 0.00 0.00 0.00 0.01 0.06 0.14 0.33 0.79 1.23 1.38 1.40 1.13 0.81 0.67 0.62 0.59 0.60 0.67 0.66 0.59 0.55 0.58 0.61 0.61 0.51 0.44 0.44 0.45 0.48 0.52 0.51 0.46 0.43 0.39 0.34 0.31 0.31", "r²SCAN, half a hole": "0.00 0.00 0.00 0.00 0.00 0.00 0.00 0.01 0.04 0.13 0.30 0.60 0.89 1.18 1.48 1.42 1.12 0.90 0.78 0.70 0.72 0.76 0.74 0.69 0.67 0.74 0.85 0.81 0.69 0.59 0.52 0.53 0.61 0.63 0.59 0.55 0.51 0.47 0.43 0.40 0.39", "LAK, whole hole": "0.00 0.00 0.00 0.00 0.00 0.00 0.00 0.03 0.10 0.19 0.45 0.90 1.17 1.30 1.33 1.04 0.73 0.62 0.59 0.56 0.60 0.66 0.61 0.53 0.50 0.53 0.58 0.59 0.51 0.44 0.43 0.44 0.48 0.54 0.50 0.44 0.41 0.38 0.34 0.31 0.31"}, "peaks_in_eV_(and_Mb)": {"r²SCAN, whole hole": "534.8 (1.42), 538.7 (0.68), 541.2 (0.62), 544.6 (0.53)", "r²SCAN, half a hole": "535.2 (1.51), 538.5 (0.76), 541.1 (0.85), 544.3 (0.64)", "LAK, whole hole": "534.8 (1.36), 538.5 (0.66), 541.3 (0.59), 544.5 (0.54)"}, "edge_eV": {"r²SCAN, whole hole": 532.85, "r²SCAN, half a hole": 532.88, "LAK, whole hole": 532.68}, "mean_energy_eV": {"r²SCAN, whole hole": 538.93, "r²SCAN, half a hole": 539.34, "LAK, whole hole": 538.88}}, "change_from_the_perfect_film_eV": {"edge": {"r²SCAN, whole hole": -0.03, "r²SCAN, half a hole": -0.09, "LAK, whole hole": -0.11}, "mean energy": {"r²SCAN, whole hole": 0.17, "r²SCAN, half a hole": 0.19, "LAK, whole hole": 0.17}}, "run_times": ["r²SCAN ground state, with core levels and field gradients, in VASP, 2 runs (173 to 174 atoms): 538 to 551 s each on 16 vCPUs (Intel Xeon).", "r²SCAN single point with a core hole, and its absorption at that density, in VASP, 2 runs (173 to 174 atoms): 1,958 to 2,160 s each on 16 vCPUs (AMD EPYC, Intel Xeon).", "r²SCAN single point with half a core hole, and its absorption at that density, in VASP, 2 runs (173 to 174 atoms): 1,462 to 3,066 s each on 16 vCPUs (AMD EPYC, Intel Xeon).", "LAK single point with a core hole, and its absorption at that density, in VASP, 2 runs (173 to 174 atoms): 1,971 to 2,034 s each on 16 vCPUs (AMD EPYC, Intel Xeon).", "LAK ground state, with core levels and field gradients, in VASP, 2 runs (173 to 174 atoms): 617 to 843 s each on 16 vCPUs (AMD EPYC, Intel Xeon)."]}